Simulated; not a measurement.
{"formula": "Nb4AlC3", "space_group": "P6_3/mmc", "property": "relaxed structure and ground state", "method": {"name": "r²SCAN+rVV10", "program": "dft", "in_general": "The crystal is relaxed with density functional theory in a plane-wave PAW code, using r²SCAN+rVV10, with spin. That is r²SCAN, a meta-GGA functional, with the nonlocal rVV10 term for dispersion forces. DFT starts from a learned potential's guess (PET-MAD or PET-OMat) where that lies near the starting structure, and from the starting structure too where the guess goes far. A few collinear magnetic orders are tried wherever a moment survives, and the relaxation keeps the starting symmetry unless such an order lowers it. All this is at 0 K, for perfectly ordered crystals, without zero-point energy, spin–orbit coupling or a Hubbard U."}, "structure": {"cell": {"a": 3.137, "c": 24.238}, "sites": [["Nb", "4e", 0, 0, 0.1571], ["Nb", "4f", "1/3", "2/3", 0.0551], ["Al", "2c", "1/3", "2/3", 0.25], ["C", "2a", 0, 0, 0], ["C", "4f", "1/3", "2/3", 0.6083]], "relaxed_in": "r²SCAN+rVV10", "starting_structure": "a calculated one from the Materials Project", "before_relaxation": {"space_group": "P6_3/mmc", "cell": {"a": 3.16, "c": 24.365}, "sites": [["Nb", "4e", 0, 0, 0.1572], ["Nb", "4f", "1/3", "2/3", 0.0552], ["Al", "2c", "1/3", "2/3", 0.25], ["C", "2a", 0, 0, 0], ["C", "4f", "1/3", "2/3", 0.6087]]}}, "values": {"volume_Å3_per_atom": 12.91, "density_g_per_cm3": 6.99, "formation_energy_eV_per_atom": -0.669, "cohesive_energy_eV_per_atom": 7.41, "band_gap_eV": 0.0, "magnetic_order": "none"}, "notes_on_the_results": {"notes": ["Relaxed Nb₄AlC₃: space group P6_3/mmc, 16 atoms in the primitive cell, 12.91 Å³ per atom, 6.99 g/cm³", "Neighbours: Nb1 has 3 C at 2.16 Å, 3 Al at 2.89 Å and 9 Nb (3 at 3.06 and 6 at 3.14 Å). Nb2 has 6 C (3 at 2.22 and 3 at 2.25 Å) and 12 Nb (3 at 3.06, 6 at 3.14 and 3 at 3.23 Å) [NbC₆ octahedron]. Al has 6 Nb at 2.89 Å and 6 Al at 3.14 Å [anticuboctahedron]. C1 has 6 Nb at 2.25 Å. C2 has 6 Nb (3 at 2.16 and 3 at 2.22 Å).", "Formation energy: −0.669 eV per atom, from bcc Nb (space group Im-3m), fcc Al (space group Fm-3m) and graphite (space group P6_3/mmc).", "Magnetism: no moments. No lower state came from starting with parallel spins.", "Band gap (r²SCAN+rVV10): none, so it is a metal. Its electrons could fill whole bands, but these overlap the next by at least 1.51 eV. The density of states at the Fermi level, averaged over about 0.1 eV, is 0.28 per eV per atom."]}, "run_times": {"this_calculation": ["r²SCAN+rVV10 single point, 2 runs (16 atoms): 8 s (49 k-points, spin-polarised) and 8 s (242 k-points, light settings) on 4 vCPUs (AMD EPYC).", "r²SCAN+rVV10 single point, 3 runs (16 atoms): from 4 s to 14 s (both of those: 242 k-points, spin-polarised, light settings) on 16 vCPUs (AMD EPYC), summing to 23 s.", "r²SCAN+rVV10 relaxation (16 atoms, 288 k-points, 5 steps): 7 s on 16 vCPUs (AMD EPYC).", "r²SCAN+rVV10 single point with band energies (16 atoms, 294 k-points, bands at 116 k-points): 8 s on 16 vCPUs (AMD EPYC).", "Together these used 11 vCPU-minutes."]}}